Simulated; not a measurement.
{"material": "amorphous SiO₂/largely crystalline HfO₂ with an oxide layer of 75% Po and 25% Ga", "family": "dipole layers between amorphous silica and largely crystalline hafnia", "design": {"dopant": "Po", "codopant": "Ga", "share": 25}, "added_cations_1e14_per_cm2": {"Ga": 1.81, "Po": 5.44}, "method": "Learned potentials made this structure. NEP89 quenched the two films, and PET-MAD relaxed them, and then, with every mass set to 25 u, melted the middle of the stack at 5000 K, held it at 3200 K for 4.5 ps, cooled it to 1400 K in 9 ps and then to 100 K, and relaxed it. r²SCAN at 500 eV (PAW, Γ point, dipole correction) then relaxed it for up to 12 steps, towards 0.12 eV/Å. Atoms tagged 0 stayed where the potentials put them, and those tagged 2 moved as one body. The undoped stacks' and crystalline oxides' values were calculated beforehand in the DFT code, with the same PAW files. A threshold shift is the vacuum step of a blank, which is the same stack with a layer of HfO₂, less this stack's.", "check_against_measurements": "This method missed its check: for six elements, differences between mean shifts were 0.32 V off, where 0.25 was allowed and predicting no change gives 0.44. That supports a large change's direction, and not its size. The other quantities are unchecked. No measured shift was compared for Ga. No measured shift was compared for Po.", "limits": "There is no silicon channel, gate metal or fixed charge, and the layer was put at the interface by hand. The potentials have no explicit long-range electrostatics. PET-MAD's energies favour large dipoles more than r²SCAN's do, so it probably exaggerates differences between layers. The slab's free faces can set its gap. The melt's height is fixed by an assumed volume for each oxide, which the added thickness mostly repeats.", "note": "This is one small glass. Its step scatters from glass to glass by 0.6 to 1.2 V, depending on the layer, so only the mean of many is a prediction. A state's shares are as the DFT code divides it among the atoms, and another division would give other shares.", "zero_of_the_shifts": "The blank only adds HfO₂ to HfO₂, which should shift nothing, yet its vacuum step lies 0.26 ± 0.05 V from that of the stack with no layer, for an unknown cause. So the zero of these shifts is unsure by about that much, and those from the blank were mostly more negative than the measured ones.", "threshold_shift_of_all_cells_V": {"mean": -0.705, "standard_error": 0.066, "cells": 123, "mean_from_the_stack_with_no_layer": -0.446}, "r2SCAN": {"vacuum_step_hafnia_less_silica_eV": -0.839, "slab_gap_eV": 2.832, "highest_filled_state_shares": {"O": 0.95, "Si": 0.0, "Hf": 0.05, "Po": 0.0, "Ga": 0.0}, "lowest_empty_state_shares": {"O": 0.49, "Si": 0.03, "Hf": 0.02, "Po": 0.45, "Ga": 0.01}, "threshold_shift_V": -0.177, "largest_force_left_eV_per_angstrom": 0.39, "dopants": {"Ga": {"effective_coordination_number": 3.9, "oxygen_bond_angstrom": 1.849, "share_of_its_oxygens_on_Si": 0.62, "share_of_its_oxygens_on_Hf": 0.5}, "Po": {"effective_coordination_number": 3.79, "oxygen_bond_angstrom": 2.1, "share_of_its_oxygens_on_Si": 0.32, "share_of_its_oxygens_on_Hf": 0.64}}, "Si_O_Si_bridges": 37, "oxygens_on_one_Si": 22, "O_O_bonds": 0}, "structure_from_the_learned_potentials": {"cell_angstrom": [10.5, 10.5, 29.0], "elements": "O Si O O O Si Si Si Si O O Si O O O O Si O O O O O O Si O Si O O O O O Si O O O O Si O O Si O O Si O Si Si O O O Si Si Si Si O Si Si O Si O O O Si Si O O O O O O O O O O Hf O O O Hf Hf Hf O O O Hf O O O O Hf Hf Hf Hf O Hf Hf O O O O O Hf Hf O O O Hf Hf Hf O O O O O O O Hf O O O O O O O Hf O O Hf Hf Hf O O Hf O O O O Hf O O O O O O Hf O Po O Po O O Po Po Ga O O O Po O O O O O O O O Po Ga", "tags": "10011101111111000001100011010111011110101011100001010001110100000111000122221112212121111111212211222121222122221112111221121212211122112211221211111111111111111111111", "positions_angstrom": [[6.935, 5.848, 10.221], [4.524, 10.298, 5.773], [1.972, 4.996, 6.319], [3.35, 10.164, 9.987], [6.646, 1.702, 15.339], [2.026, 3.506, 14.924], [3.104, 3.962, 6.889], [9.592, 6.487, 12.035], [6.766, 10.071, 10.189], [2.716, 7.771, 12.251], [2.264, 2.542, 16.185], [7.036, 4.066, 16.968], [2.142, 10.454, 12.685], [7.278, 3.284, 10.458], [4.598, 0.019, 7.411], [3.506, 0.895, 5.11], [0.924, 6.164, 6.784], [7.426, 4.479, 6.166], [9.435, 8.549, 8.483], [9.12, 4.946, 12.389], [7.056, 9.456, 11.657], [1.912, 10.171, 6.714], [0.801, 6.593, 8.353], [9.848, 1.529, 6.117], [1.566, 5.006, 12.448], [1.588, 3.455, 12.056], [3.828, 8.836, 5.549], [0.915, 8.745, 10.108], [4.62, 3.964, 6.222], [5.746, 7.367, 16.216], [4.383, 5.294, 10.736], [0.038, 7.649, 9.353], [3.237, 8.404, 8.067], [5.81, 2.662, 12.526], [6.196, 5.3, 12.769], [4.491, 9.372, 13.25], [3.239, 10.253, 13.919], [7.57, 10.186, 7.366], [0.265, 2.502, 11.77], [2.565, 8.672, 6.593], [9.578, 9.782, 12.458], [9.697, 3.078, 6.524], [5.938, 2.482, 10.888], [5.682, 9.247, 9.31], [5.752, 5.944, 11.338], [2.15, 1.126, 5.992], [9.974, 0.565, 7.43], [9.91, 5.659, 6.4], [6.497, 2.114, 6.753], [3.651, 4.106, 9.89], [7.138, 0.727, 6.182], [8.195, 8.925, 12.661], [8.919, 4.444, 6.872], [8.658, 4.427, 8.49], [4.135, 9.626, 8.696], [7.318, 4.5, 9.386], [6.045, 0.924, 10.655], [4.225, 7.819, 12.894], [6.092, 4.233, 8.368], [8.425, 1.733, 13.388], [2.488, 2.455, 6.888], [8.942, 10.105, 8.248], [6.124, 3.7, 6.825], [1.508, 7.546, 6.11], [8.492, 1.073, 5.338], [2.353, 3.487, 10.632], [8.265, 0.006, 9.673], [9.899, 6.628, 10.456], [3.309, 4.565, 8.354], [6.03, 0.002, 5.237], [0.724, 1.404, 5.26], [4.668, 2.859, 10.005], [3.408, 2.992, 22.072], [5.158, 4.109, 22.354], [10.411, 5.519, 21.872], [5.151, 5.48, 23.823], [1.508, 9.697, 20.339], [1.496, 8.818, 16.724], [8.873, 8.209, 18.705], [6.911, 1.526, 23.463], [6.908, 0.269, 21.881], [9.814, 6.554, 17.797], [1.657, 0.23, 23.835], [3.378, 5.695, 19.525], [6.905, 8.243, 22.064], [5.453, 4.202, 20.249], [8.399, 8.644, 16.664], [0.637, 4.308, 17.602], [3.103, 0.142, 19.66], [7.145, 2.634, 19.923], [6.809, 5.993, 19.848], [2.2, 3.058, 18.204], [3.396, 5.52, 21.872], [5.01, 8.456, 18.3], [8.662, 4.108, 22.357], [8.655, 5.482, 23.824], [3.035, 9.566, 17.93], [3.914, 1.805, 18.694], [8.663, 0.23, 23.833], [5.158, 0.23, 23.837], [5.156, 9.36, 22.364], [10.094, 5.365, 16.202], [3.405, 0.268, 21.88], [4.949, 6.869, 19.841], [10.41, 2.993, 22.074], [3.402, 6.771, 23.457], [1.658, 4.11, 22.36], [10.25, 0.34, 19.706], [10.41, 0.27, 21.876], [10.404, 8.244, 22.067], [5.162, 2.673, 23.883], [1.65, 7.923, 23.887], [8.854, 9.444, 20.244], [1.369, 1.464, 19.089], [4.792, 9.567, 20.004], [3.409, 1.523, 23.463], [4.196, 1.014, 14.393], [2.973, 4.834, 14.987], [5.899, 4.432, 15.836], [1.661, 2.672, 23.89], [5.156, 7.92, 23.885], [2.636, 9.453, 15.155], [8.215, 4.216, 20.194], [6.903, 6.773, 23.453], [0.156, 7.096, 13.064], [6.901, 5.519, 21.868], [1.851, 6.407, 13.804], [8.656, 9.361, 22.36], [10.41, 1.522, 23.464], [8.76, 1.692, 20.223], [3.63, 7.037, 17.632], [4.374, 5.832, 16.173], [6.912, 2.994, 22.07], [8.652, 7.923, 23.884], [3.956, 6.88, 14.188], [2.01, 4.101, 20.05], [1.654, 9.361, 22.36], [3.404, 8.244, 22.073], [5.327, 7.428, 11.795], [3.647, 4.55, 17.824], [1.655, 5.481, 23.834], [8.659, 2.673, 23.89], [6.898, 7.887, 18.751], [10.404, 6.775, 23.457], [8.361, 6.173, 14.943], [6.24, 0.886, 13.536], [8.787, 6.729, 20.084], [7.722, 4.434, 13.799], [7.57, 9.065, 14.171], [1.096, 6.966, 15.715], [4.987, 1.478, 16.778], [10.491, 5.431, 19.528], [7.35, 7.683, 15.461], [9.034, 0.765, 17.992], [6.976, 5.253, 18.024], [2.173, 2.744, 13.46], [8.811, 0.119, 16.168], [5.753, 10.209, 17.252], [6.615, 2.666, 17.818], [0.56, 4.253, 14.842], [1.599, 6.68, 19.524], [8.265, 7.377, 12.301], [0.225, 10.134, 15.66], [8.509, 3.953, 16.29], [0.146, 9.206, 18.184], [10.353, 1.055, 13.211], [2.241, 9.304, 11.159]]}, "structure_after_r2SCAN": {"cell_angstrom": [10.5, 10.5, 29.0], "elements": "O Si O O O Si Si Si Si O O Si O O O O Si O O O O O O Si O Si O O O O O Si O O O O Si O O Si O O Si O Si Si O O O Si Si Si Si O Si Si O Si O O O Si Si O O O O O O O O O O Hf O O O Hf Hf Hf O O O Hf O O O O Hf Hf Hf Hf O Hf Hf O O O O O Hf Hf O O O Hf Hf Hf O O O O O O O Hf O O O O O O O Hf O O Hf Hf Hf O O Hf O O O O Hf O O O O O O Hf O Po O Po O O Po Po Ga O O O Po O O O O O O O O Po Ga", "tags": "10011101111111000001100011010111011110101011100001010001110100000111000122221112212121111111212211222121222122221112111221121212211122112211221211111111111111111111111", "positions_angstrom": [[6.859, 5.974, 10.125], [4.524, 10.298, 5.773], [1.972, 4.996, 6.319], [3.344, 10.264, 9.933], [6.318, 2.149, 15.289], [1.696, 3.841, 14.902], [3.104, 3.962, 6.889], [9.408, 6.771, 11.955], [6.696, 10.238, 10.069], [2.635, 7.974, 12.128], [2.095, 2.93, 16.175], [6.648, 4.485, 16.895], [2.025, 10.667, 12.561], [7.215, 3.451, 10.539], [4.598, 0.019, 7.411], [3.506, 0.895, 5.11], [0.924, 6.164, 6.784], [7.426, 4.479, 6.166], [9.435, 8.549, 8.483], [8.889, 5.288, 12.416], [6.845, 9.981, 11.688], [1.912, 10.171, 6.714], [0.801, 6.593, 8.353], [9.848, 1.529, 6.117], [1.253, 5.334, 12.529], [1.357, 3.794, 12.078], [3.828, 8.836, 5.549], [0.888, 8.814, 10.039], [4.62, 3.964, 6.222], [5.46, 7.756, 16.137], [4.238, 5.63, 10.589], [0.04, 7.673, 9.324], [3.237, 8.404, 8.067], [5.717, 2.488, 12.402], [5.972, 5.317, 12.597], [4.35, 9.544, 13.192], [3.036, 10.365, 13.833], [7.57, 10.186, 7.366], [0.052, 2.834, 11.788], [2.565, 8.672, 6.593], [9.451, 10.084, 12.313], [9.697, 3.078, 6.524], [5.877, 2.553, 10.776], [5.656, 9.226, 9.332], [5.65, 6.125, 11.216], [2.15, 1.126, 5.992], [9.974, 0.565, 7.43], [9.91, 5.659, 6.4], [6.497, 2.114, 6.753], [3.523, 4.326, 9.934], [7.138, 0.727, 6.182], [8.057, 9.253, 12.518], [8.919, 4.444, 6.872], [8.658, 4.427, 8.49], [4.135, 9.626, 8.696], [7.304, 4.583, 9.379], [6.016, 1.181, 9.986], [4.136, 7.989, 12.788], [6.092, 4.233, 8.368], [8.301, 1.832, 13.554], [2.488, 2.455, 6.888], [8.942, 10.105, 8.248], [6.124, 3.7, 6.825], [1.508, 7.546, 6.11], [8.492, 1.073, 5.338], [2.175, 3.862, 10.687], [8.279, -0.038, 9.684], [9.876, 6.671, 10.417], [3.309, 4.565, 8.354], [6.03, 0.002, 5.237], [0.724, 1.404, 5.26], [4.513, 3.104, 10.197], [3.012, 3.515, 21.943], [4.762, 4.632, 22.224], [10.015, 6.042, 21.742], [4.756, 6.003, 23.693], [1.154, 10.165, 20.187], [1.346, 9.048, 16.704], [8.538, 8.613, 18.588], [6.515, 2.049, 23.333], [6.513, 0.792, 21.752], [9.356, 6.858, 17.675], [1.261, 0.752, 23.705], [2.953, 6.149, 19.546], [6.51, 8.766, 21.934], [4.995, 4.778, 20.138], [8.082, 9.046, 16.567], [0.278, 4.664, 17.57], [2.752, 0.655, 19.563], [6.766, 3.061, 19.847], [6.386, 6.484, 19.705], [1.896, 3.534, 18.159], [3.0, 6.043, 21.742], [4.654, 8.96, 18.109], [8.266, 4.63, 22.227], [8.259, 6.005, 23.694], [2.719, 10.186, 17.747], [3.618, 2.304, 18.606], [8.268, 0.753, 23.704], [4.763, 0.753, 23.707], [4.76, 9.883, 22.234], [9.81, 5.673, 16.122], [3.009, 0.791, 21.75], [4.501, 7.376, 19.531], [10.015, 3.516, 21.944], [3.006, 7.294, 23.328], [1.263, 4.633, 22.23], [9.92, 0.806, 19.573], [10.014, 0.793, 21.746], [10.008, 8.767, 21.937], [4.766, 3.196, 23.753], [1.255, 8.446, 23.757], [8.516, 9.917, 20.07], [1.056, 1.968, 19.059], [4.428, 10.059, 19.849], [3.014, 2.046, 23.333], [3.921, 1.102, 14.449], [2.526, 5.252, 14.992], [5.517, 4.785, 15.739], [1.265, 3.195, 23.761], [4.76, 8.443, 23.755], [2.307, 9.41, 14.894], [7.808, 4.684, 20.051], [6.507, 7.296, 23.323], [-0.081, 7.488, 12.971], [6.505, 6.042, 21.738], [1.62, 6.849, 13.741], [8.26, 9.884, 22.23], [10.014, 2.044, 23.334], [8.379, 2.144, 20.037], [3.083, 7.745, 17.183], [4.036, 6.253, 16.09], [6.516, 3.516, 21.94], [8.256, 8.445, 23.754], [3.836, 7.049, 14.066], [1.603, 4.565, 19.992], [1.258, 9.884, 22.231], [3.008, 8.766, 21.943], [5.311, 7.614, 11.767], [3.264, 5.144, 17.78], [1.259, 6.004, 23.704], [8.264, 3.196, 23.76], [6.542, 8.375, 18.639], [10.008, 7.297, 23.327], [8.038, 6.488, 14.791], [6.055, 0.995, 13.69], [8.4, 7.154, 19.97], [7.49, 4.711, 13.778], [7.47, 9.283, 14.043], [0.699, 7.203, 15.598], [4.644, 1.936, 16.686], [10.057, 5.844, 19.435], [7.085, 8.0, 15.389], [8.946, 1.282, 17.786], [6.537, 5.716, 17.896], [1.994, 3.087, 13.461], [8.65, 0.464, 16.061], [5.428, 10.667, 17.111], [6.244, 3.108, 17.772], [0.125, 4.278, 14.875], [1.177, 7.1, 19.354], [8.111, 7.763, 11.946], [0.022, 10.508, 15.459], [8.124, 4.356, 16.239], [-0.152, 9.53, 17.981], [10.236, 1.274, 13.162], [2.153, 9.501, 11.068]]}, "run_times": ["melt and quench of 2 cells with the learned potential PET-MAD, 64 runs (167 atoms): 2,151 to 11,276 s each on 4 vCPUs (AMD EPYC, Intel Xeon).", "r²SCAN relaxation, 127 runs (167 atoms): 520 to 3,984 s each on 16 vCPUs (AMD EPYC, Intel Xeon).", "HSE06 single point, 4 runs (167 atoms): 663 to 1,108 s each on 16 vCPUs (AMD EPYC, Intel Xeon)."]}